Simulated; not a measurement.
{"formula": "Li2CuW2O8", "space_group": "P-1", "property": "orbital make-up of the electronic states", "method": {"name": "r²SCAN+U (U = 3 eV on Cu and 3 eV on W), with Löwdin's projections of the states", "program": "our DFT code", "known_error": "In our tests on eleven compounds of Cr to Ni, VASP's U, which acts on other orbitals than our DFT code's, gave the d states 1 to 9 points more of the valence edge, in one made the lowest empty state another band's, and moved the d states' centre up by up to 0.4 eV and the anion's p down by up to 0.6 in the five where those were compared, while another choice of orbitals often changes a share by 10 to 60% of itself."}, "notes": ["Our DFT code projects the states on free atoms' orbitals, made orthogonal by Löwdin's method, and our own script averages over energy, so counts and shares are approximate.", "A shell's centre is the mean energy of the middle 80% of its filled states, over all its element's atoms, and its marks are the means around their 10% and 90% points. Its count includes its share of the bonds, so a formally empty shell has one too.", "What a shell has below the lowest energy that is counted, as in the 2s bands of N, O and F, is left out, so its count can be short.", "Energies are from the valence-band top, and states are counted down to −12 eV. A shell may have gaps between its marks, so its centre is a mean and needn't be a level. Weight in a distant band can pull a mark far out, and the centre too.", "The U lowers the filled states of the shell that it acts on and raises the empty ones, so these figures depend on its size.", "The shares of the highest filled and the lowest empty state are means over any states that are degenerate with them. Those within 0.3 eV can differ, since a flatter band nearby can outweigh that state.", "The rest of the states lies in shells that aren't named, such as most elements' outer s, or in no orbital, as between the atoms. Most metals' empty p shells aren't projected on, so their neighbours' counts and shares take in part of that weight.", "These states are calculated without spin–orbit coupling, which would split W 5d.", "The remaining notes are on the crystal's structure and ground state.", "In our tests on ten oxides and oxychlorides of divalent Cu, the gap in r²SCAN with a U missed measured ones by 0.4 eV on average, and was from 1.0 too narrow to 0.4 too wide.", "r²SCAN+U can choose the wrong magnetic order, or give one to a crystal that really has none."], "caution": "The crystal's structure or ground state is in some doubt; see the notes after the results.", "values": {"filled_shells": {"Cu 3d": {"electrons_per_atom": 9.1, "centre_eV": -3.16, "lower_mark_eV": -5.4, "upper_mark_eV": -1.1}, "W 5d": {"electrons_per_atom": 3.0, "centre_eV": -4.22, "lower_mark_eV": -5.6, "upper_mark_eV": -2.1}, "O 2p": {"electrons_per_atom": 4.9, "centre_eV": -2.59, "lower_mark_eV": -5.2, "upper_mark_eV": -0.6}}, "shares_within_0.3_eV_of_the_valence_band_top_percent": {"O 2p": 77, "Cu 3d": 18, "W 5d": 2, "the rest": 3}, "shares_within_0.3_eV_of_the_conduction_band_bottom_percent": {"Cu 3d": 62, "O 2p": 19, "W 5d": 13, "the rest": 6}, "shares_of_the_highest_filled_state_percent": {"O 2p": 79, "Cu 3d": 15, "W 5d": 2, "the rest": 3}, "shares_of_the_lowest_empty_state_percent": {"Cu 3d": 60, "W 5d": 17, "O 2p": 17, "the rest": 6}}, "structure": {"cell": {"a": 4.988, "b": 5.464, "c": 5.872, "alpha": 71.4, "beta": 85.48, "gamma": 66.54}, "sites": [["Li", "2i", 0.4399, 0.0786, 0.2293], ["Cu", "1a", 0, 0, 0], ["W", "2i", 0.2254, 0.5378, 0.6619], ["O", "2i", 0.1608, 0.2924, 0.433], ["O", "2i", 0.2233, 0.2302, 0.9114], ["O", "2i", 0.2619, 0.7508, 0.8218], ["O", "2i", 0.3542, 0.7207, 0.3547]], "relaxed_in": "r²SCAN+U (U = 3 eV on Cu and 3 eV on W)", "starting_structure": "a measured one from the Crystallography Open Database"}, "ground_state": {"method": "r²SCAN+U", "program": "our DFT code", "energy_above_hull_meV_per_atom": 0, "magnetic_order": "antiferromagnetic"}, "notes_on_the_results": {"notes": ["The remaining notes are on the crystal's structure and ground state.", "The electrons with a U may settle in several states, and this is the lowest that a search found in this cell."]}, "run_times": {"this_property": ["Our DFT code, r²SCAN+U single point with density of states (26 atoms, 75 k-points, 660-point k-mesh for the density of states, spin-polarised): 3.5 min on 16 vCPUs (AMD EPYC)."]}}